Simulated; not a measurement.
{"formula": "Ca2MgPt4Si3", "space_group": "P-4m2", "property": "Bader charges", "method": {"name": "r²SCAN, with Bader's analysis of the density", "program": "our DFT code", "known_error": "In our tests on over 100 crystals, our DFT code's and VASP's mean charges of an element differed by 0.01 e in the median, and by about 0.3 e at most, in perchlorates, where our DFT code's match a calculation with all the electrons."}, "notes": ["Sites are numbered by element in the order of the structure's list, and are given only where an element's atoms differ by 0.05 e or more.", "A Bader charge is not an oxidation state: in a salt it's usually smaller, and in an alloy it also counts how the atoms share the space.", "Our own script averages the atoms' charges, and gives any maximum of the density on a bond between two like atoms of a non-metal or metalloid to those atoms.", "Electrons between the atoms, as in an electride, count as an atom's unless the density has a maximum there.", "The values leave out spin–orbit coupling."], "structure": {"cell": {"a": 4.192, "c": 10.215}, "sites": [["Ca", "2g", 0, 0.5, 0.254], ["Mg", "1a", 0, 0, 0], ["Pt", "1c", 0.5, 0.5, 0.5], ["Pt", "1d", 0, 0, 0.5], ["Pt", "2g", 0, 0.5, 0.8573], ["Si", "1b", 0.5, 0.5, 0], ["Si", "2g", 0, 0.5, 0.6266]], "relaxed_in": "r²SCAN", "starting_structure": "a calculated one from the Alexandria database"}, "values": {"mean_charges_e": {"Ca": 1.44, "Mg": 1.58, "Pt": -1.68, "Si": 0.75}, "charges_of_unlike_sites_e": {"Pt1": -1.26, "Pt2": -1.29, "Pt3": -2.09, "Si1": 0.21, "Si2": 1.03}, "mean_basin_volumes_Å3": {"Ca": 13.1, "Mg": 5.6, "Pt": 26.6, "Si": 13.8}}, "ground_state": {"method": "r²SCAN", "program": "our DFT code", "energy_above_hull_meV_per_atom": 11, "magnetic_order": "none"}, "run_times": {"this_property": ["Our DFT code, r²SCAN single point with Bader charges (10 atoms, 486 k-points): 49 s on 4 vCPUs (AMD EPYC)."]}}